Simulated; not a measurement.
{"formula": "CrTiN", "space_group": "P4/nmm", "property": "optical response and colour of a metal", "method": {"name": "r²SCAN", "program": "dft", "known_error": "In our tests on 21 metals, its reflectance near 633 nm missed the measured one by 4 percentage points in the median, but by 19 to 28 in copper, TiN and AuAl₂, and in an earlier test by 38 in VN."}, "notes": ["The spectrum is that of independent particles, without local fields or spin–orbit coupling. The free electrons' damping isn't calculated, but taken as 0.1 eV. The transitions between bands are smeared by 0.1 eV, and their lifetimes, which would smooth peaks and dips, are left out.", "A reflectance is a flat surface's at normal incidence, and the colour is that of its mirror reflection in daylight. They and ε are means over polarisations. The film is free-standing and has that mean ε, and the sunlight is AM1.5G. The sphere is far smaller than the wavelength, and a value for a range is a mean over photon energy. The dip is the lowest clear local minimum from 390 to 750 nm, and its place is only rough.", "These are the figures of the magnetic order that is given, and can change much with that order. The plasma energy and colour can be far off if the moments are false.", "The lowest plasmon is taken as the first energy at which ε₁ rises through zero with an ε₂ under 2, or under 5 if that zero is sharp. The strongest peak of energy loss can lie far higher. Over 8 eV ε₁ often grazes zero, so the plasmon can be many eV wide, and another zero could have counted. Its energy hasn't been tested against measurement.", "The remaining notes are on the crystal's structure and ground state.", "r²SCAN can give a metal moments that are too large, or that the real one lacks, and can choose the wrong order.", "r²SCAN puts the magnetic metals Cr, Fe and Co too low in energy beside many of their compounds, so this crystal's energy above the hull may be too high."], "structure": {"origin_choice": 2, "cell": {"a": 2.991, "c": 7.201}, "sites": [["Cr", "2c", 0.25, 0.25, 0.0856], ["Ti", "2c", 0.25, 0.25, 0.6436], ["N", "2c", 0.25, 0.25, 0.3581]], "relaxed_in": "r²SCAN", "starting_structure": "a calculated one from the Alexandria database"}, "values": {"unscreened_plasma_energy_of_free_electrons_eV": 4.23, "least_unscreened_plasma_energy_over_polarisations_eV": 0.78, "polarisation_of_plasmon_and_onset": "across c", "lowest_plasmon_eV": 12.28, "interband_onset_eV": null, "reflectance_percent": {"450 nm": 53, "550 nm": 51, "633 nm": 50, "650 nm": 49}, "permittivity_at_633_nm": {"ε1": 9.9, "ε2": 22}, "dip_in_reflectance": {"wavelength_nm": 740, "reflectance_percent": 43}, "interband_ε2": {"0.5 eV": 28, "0.75 eV": 41, "1 eV": 32, "1.25 eV": 24, "1.5 eV": 16, "2 eV": 23, "3 eV": 13, "5 eV": 10}, "colour_CIELAB": {"L*": 77, "a*": 1, "b*": -1, "C*": 2}, "sunlight_absorbed_by_an_opaque_piece_percent": 45, "daylight_through_a_10_nm_film_percent": 21, "width_of_hyperbolic_range_eV": 0.31, "absorption_of_a_small_sphere_in_water_um2_per_um3": {"400 to 700 nm": 13, "700 to 1350 nm": 6.8}, "mean_interband_ε2_from_800_to_2500_nm": 29}, "ground_state": {"method": "r²SCAN", "program": "dft", "energy_above_hull_meV_per_atom": 58, "magnetic_order": "antiferromagnetic"}, "notes_on_the_results": {"notes": ["The free electrons' plasma energy is 4.23 eV (5.2 across c and 0.8 along c). The plasmon is given for light polarised across c, where the crystal conducts best. That polarisation's ε₁ first rises through zero at 1.49 eV, but with an ε₂ of 12 that is too damped to count as a plasmon. The lowest zero that is sharp, or has little loss, is the plasmon at 12.28 eV.", "Up to 8 eV, the mean ε₂ of the transitions between bands has local peaks of 40 at 0.8 eV and 23 at 2.1 eV. For light polarised across c, the ε₂ of the transitions between bands is already over 1 at 0.3 eV, the lowest energy that is looked at, so no onset is given. A clear window, in which it stays under 1 just above the plasmon, is looked for only where the plasmon lies under 5 eV.", "At 633 nm, depending on the polarisation, it reflects 48% across c and 54% along c, a contrast of 6 points.", "Between 0.5 and 5 eV, a small sphere of it in water absorbs with its most prominent peak at 1.48 eV, where its cross-section for each volume is 10 μm² per μm³ and ε is −0.17 + 12i for the polarisation that absorbs most. By 5 eV that cross-section has risen further, to 51. The sphere's plasmon needs ε₁ near −3.5 and a small ε₂.", "From 0.3 eV, the lowest energy that is looked at, to 0.61 eV the crystal is hyperbolic: ε₁ is negative for one polarisation and positive for another, and in both larger in size than ε₂. The loss matters least at 0.30 eV, where ε is −214 + 108i across c and 58 + 22i along c. Its upper end is set by the negative ε₁, and just beyond it ε is −36 + 37i across c."]}, "run_times": {"this_property": ["r²SCAN single point with independent-particle optics (12 atoms, 676 k-points, 338-point k-mesh for the optics, 150 bands, k·p interpolation between the k-points, spin-polarised): 65 s on 16 vCPUs (AMD EPYC)."]}}